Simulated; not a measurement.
{"formula": "C12H6N2S3", "space_group": "P-1", "property": "effective masses", "method": {"name": "r²SCAN+rVV10 without spin–orbit coupling or phonons, as the bare bands' conductivity masses, averaged over each edge's carriers at 300 K", "program": "The DFT code and BoltzTraP2 26.3.1"}, "notes": ["A carrier's mass is the harmonic mean over directions.", "The distance to the next band is the least at one k-point, among the states within 0.1 eV of the edge.", "Coordinates of k are in the reciprocal axes of the conventional cell."], "caution": "The crystal's structure or ground state is in some doubt; see the notes after the results.", "values": {"electron_mass_mₑ": 7.4, "electron_masses_by_direction_mₑ": {"at 5° from [101]": 4.7, "at 15° from [10−1]": 6.0, "normal to the ac plane": 34}, "electron_density_of_states_mass_mₑ": 6.8, "effective_density_of_conduction_states_at_300_K_per_cm3": 4.5e+20, "conduction_bottom_at": "zone-boundary point k = (0, 0.5, −0.5)", "distance_to_the_next_conduction_band_eV": 0.32, "hole_mass_mₑ": 3.7, "hole_masses_by_direction_mₑ": {"at 2° from [01−1]": 2.1, "along a": 3.6, "at 17° from [111]": 15}, "hole_density_of_states_mass_mₑ": 5.5, "effective_density_of_valence_states_at_300_K_per_cm3": 3.2e+20, "valence_top_at": "near k = (0.05, 0.25, −0.41)", "distance_to_the_next_valence_band_eV": 0.08}, "structure": {"cell": {"a": 6.693, "b": 9.259, "c": 9.449, "alpha": 102.51, "beta": 97.79, "gamma": 101.04}, "sites": [["C", "2i", 0.0339, 0.1166, 0.2765], ["C", "2i", 0.0448, 0.2389, 0.4], ["C", "2i", 0.1023, 0.7942, 0.5169], ["C", "2i", 0.1202, 0.0079, 0.7324], ["C", "2i", 0.2126, 0.3165, 0.136], ["C", "2i", 0.2366, 0.4403, 0.2631], ["C", "2i", 0.2538, 0.485, 0.9921], ["C", "2i", 0.2596, 0.5143, 0.8524], ["C", "2i", 0.2874, 0.6082, 0.1189], ["C", "2i", 0.298, 0.6616, 0.8395], ["C", "2i", 0.3267, 0.7582, 0.1029], ["C", "2i", 0.331, 0.7837, 0.9652], ["H", "2i", 0.1368, 0.7223, 0.421], ["H", "2i", 0.1623, 0.1153, 0.815], ["H", "2i", 0.2341, 0.4182, 0.7575], ["H", "2i", 0.3036, 0.6848, 0.7323], ["H", "2i", 0.3502, 0.851, 0.2003], ["H", "2i", 0.3572, 0.8986, 0.9515], ["N", "2i", 0.2178, 0.3393, 0.0047], ["N", "2i", 0.2759, 0.5815, 0.2538], ["S", "2i", 0.1993, 0.1281, 0.149], ["S", "2i", 0.2289, 0.4119, 0.4413], ["S", "2i", 0.2483, 0.9753, 0.588]], "relaxed_in": "r²SCAN+rVV10", "starting_structure": "a measured one from the Crystallography Open Database"}, "ground_state": {"method": "r²SCAN+rVV10", "program": "dft", "energy_above_hull_meV_per_atom": 272, "magnetic_order": "none"}, "notes_on_the_results": {"notes": ["The conduction band comes within 0.02 eV of its bottom at a point near k = (0.05, 0.25, −0.41) too.", "The remaining notes are on the crystal's structure and ground state.", "In our tests on crystals of molecules, so narrow a gap in r²SCAN+rVV10 was typically 25 to 40% narrower than HSE06's, which may itself be too narrow."], "on_the_method": {"known_error": "We have no test on crystals of molecules or on bands as narrow as its electrons' and holes', whose masses depend strongly on the functional, and whose real carriers often hop as small polarons."}}, "run_times": {"this_property": ["r²SCAN+rVV10 single point with band energies, 6 runs (46 atoms, 24 k-points): from 7 s (bands at 2 k-points) to 44 s (bands at 320 k-points) on 16 vCPUs, summing to 2.7 min.", "BoltzTraP2, band interpolation and Boltzmann transport (46 atoms, 6 bands, 567 irreducible k-points): 6 s on 4 vCPUs (AMD EPYC).", "Together these used 44 vCPU-minutes."]}}